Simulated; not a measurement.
{"formula": "MgZn2S3", "space_group": "Imm2", "property": "point defect", "of": {"defect": "Mg on Zn's site"}, "method": {"name": "r²SCAN supercell at one k-point, searched from several starting structures in PBEsol, corrected for its size, and set against HSE06's band edges", "program": "VASP 6.6.1, with our DFT code for the band edges and the permittivity, and pydefect 0.10.1 for the correction", "known_error": "This sort of defect wasn't checked systematically, but donors' levels deeper than 0.1 eV were 0.4 eV from measured ones on average, and anion vacancies' 0.6 eV; formation energies were 0.5 eV off for Schottky and Frenkel pairs, nearly all in halides, and a like calculation of neutral oxygen vacancies was 0.8 eV off."}, "notes": ["Charges from +2 to −2 were calculated, in a supercell of 48 atoms whose images lie 9.5 Å apart. There, at one mean-value k-point, away from Γ, VASP relaxed 19 defect structures with PBEsol, and then, with r²SCAN, the best at each charge that the defect held. A relaxation stops, often at its first step in the second functional, once it is predicted to gain under 4 meV more in the first or 8 meV in the second, and that gain is counted. One that runs out of steps may have up to 50 meV left. The size correction (after Kumagai and Oba) uses a static permittivity of 7.7 to 7.9 by axis.", "An electron that might trap itself beside it wasn't sought. Only the nearest neighbours are listed, so longer bonds may be left out. HSE06 often makes so wide a gap too narrow, by a few tenths of an eV or, in the widest, by over 2 eV, so levels may lie further from one edge or both than is given, and one just inside the true gap may be missed. The edges' error also passes into the formation energies of charged states, and of those with a shallow or localised carrier.", "The remaining notes are on the crystal's structure and ground state.", "The gap in r²SCAN is typically 20 to 30% too narrow, by our tests."], "caution": "Some of these results are doubtful; see the notes after them.", "structure": {"cell": {"a": 3.869, "b": 11.63, "c": 5.489}, "sites": [["Mg", "2a", 0, 0, 0], ["Zn", "4d", 0, 0.3315, 0.001], ["S", "2b", 0, 0.5, 0.2335], ["S", "4d", 0, 0.1716, 0.2585]], "relaxed_in": "r²SCAN", "starting_structure": "a calculated one from the Alexandria database"}, "values": {"host_band_gap_eV": 3.69, "stable_charges": [0], "transition_levels": [], "formation_energy_with_fermi_level_at_valence_band_top_eV": {"+2": 0.95, "0": 0.08, "-2": 8.39}, "formation_energy_with_fermi_level_in_mid_gap_eV": 0.08, "growth_for_these_energies": {"favours_the_defect": "most", "chemical_potentials_from_elements_at_0_K_eV": {"Mg": -1.39, "Zn": 0.0}, "in_equilibrium_with": ["the phases into which the crystal would decompose, in its place", "solid MgS from the Materials Project", "solid ZnS from the Materials Project"]}}, "ground_state": {"method": "r²SCAN", "program": "our DFT code", "energy_above_hull_meV_per_atom": 21, "magnetic_order": "none"}, "notes_on_the_results": {"notes": ["Aligned by the mean electrostatic potential, HSE06's valence-band top lies 0.46 eV below r²SCAN's, and its conduction-band bottom 0.14 eV above r²SCAN's, whose gap is 3.09 eV with the supercell's settings. Unless it is said below, a deep level stays put while those edges move, so its depth changes by that edge's shift.", "The defect is neutral at every Fermi level, with no level in the gap. No positive state was found to be stable in the gap (though the crossing (+2/0) lies only 0.44 eV inside the valence band). No negative state was found to be stable in the gap (though the crossing (0/−2) lies only 0.46 eV inside the conduction band).", "At a charge of 0, it has 4 S at 2.44 Å, where Zn had 4 S at 2.34 Å.", "These energies put the crystal 21 meV per atom above its competing phases of other formulas, which is within the functional's error, so it is taken as level with them, which narrows the chemical potentials' range or fixes them.", "Another form of this crystal is 4 meV per atom lower, so this one may be unstable to a distortion that this supercell can't hold."]}, "run_times": {"this_property": ["Our DFT code, r²SCAN single point (6 atoms, 72 k-points): 8 s on 4 vCPUs (AMD EPYC).", "Our DFT code, HSE06 single point (6 atoms, 48 k-points): 18 s on 16 vCPUs (AMD EPYC).", "Our DFT code, r²SCAN single point with band energies (6 atoms, 144 k-points, bands at 4 k-points): 8 s on 4 vCPUs (AMD EPYC).", "Our DFT code, r²SCAN DFPT Γ-point phonons, permittivity and Born charges with their ground state (6 atoms, 72 k-points, further k-points of its own for the field's response): 30 s on 4 vCPUs (AMD EPYC).", "pydefect, finite-size charge corrections, 19 runs: 2 s each on 4 vCPUs, summing to 38 s.", "Its runs, timed or not, include those on the perfect crystal, and any on an element, but not those behind its hull of competing phases."]}}